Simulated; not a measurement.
{"formula": "Zn3GaRhO6", "space_group": "R3m", "property": "refractive index and optical absorption", "method": {"name": "r²SCAN by independent particles, moved to HSE06's gap, without excitons, local fields, phonons or spin–orbit coupling", "program": "dft"}, "notes": ["The onsets share the error of HSE06's gap. In our tests on 13 compounds of Ru, Rh or Os without moments, to which it gave under 2.3 eV, HSE06's gap was always wider than the measured one, by 0.35 eV on average.", "The remaining notes are on the crystal's structure and ground state.", "The gap of an oxide of Zn, Cd, In or tetravalent Sn in r²SCAN is often half the real one."], "caution": "Some of these results are doubtful; see the notes after them.", "structure": {"cell": {"a": 3.224, "c": 41.029}, "sites": [["Zn", "3a", 0, 0, 0], ["Zn", "3a", 0, 0, 0.1286], ["Zn", "3a", 0, 0, 0.5258], ["Ga", "3a", 0, 0, 0.3976], ["Rh", "3a", 0, 0, 0.2629], ["O", "3a", 0, 0, 0.0644], ["O", "3a", 0, 0, 0.1766], ["O", "3a", 0, 0, 0.3493], ["O", "3a", 0, 0, 0.4461], ["O", "3a", 0, 0, 0.5735], ["O", "3a", 0, 0, 0.9524]], "relaxed_in": "r²SCAN", "starting_structure": "a calculated one, made by putting other elements into a structure from the Materials Project or the Crystallography Open Database and relaxing it with the learned potential PET-OMat"}, "values": {"refractive_index_at_long_wavelengths": 2.1, "electronic_permittivity": 4.4, "refractive_index_at_589_nm": 2.18, "refractive_index_at_589_nm_by_polarisation": {"across c": 2.23, "along c": 2.08}, "birefringence_at_long_wavelengths": 0.127, "birefringence_at_589_nm": 0.151, "abbe_number": null, "onset_of_direct_absorption_at_1_per_μm_eV": 3.46, "onset_above_band_gap_eV": 1.15, "onset_of_direct_absorption_at_10_per_μm_eV": 3.67, "direct_absorption_at_589_nm_per_μm": 0, "efficiency_of_an_ideal_solar_cell_0.5_μm_thick_by_direct_absorption_percent": 6.6}, "ground_state": {"method": "r²SCAN", "program": "dft", "energy_above_hull_meV_per_atom": 32, "magnetic_order": "none"}, "notes_on_the_results": {"notes": ["The shift to HSE06's gap, of 1.44 eV, is probably set by d or f levels. It would then be false for the other transitions, and this spectrum far from the real one.", "Every transition is moved up by 1.44 eV, which makes the least direct gap 2.33 eV, as in HSE06. That is also its band gap, to within 0.02 eV.", "The transition across r²SCAN's least direct gap, at Γ, is forbidden or nearly so: its Kane energy 2|p|²/m is under 0.01 eV. The first transition at that point whose mean Kane energy is 1 eV or more lies 1.25 eV higher.", "Direct absorption that is under 1 per μm, but can still matter in a thick piece, begins at the least direct gap of 2.33 eV.", "Some polarisation reaches 1 per μm at 2.48 eV, but from 2.92 to 3.45 eV none does, and only at 3.47 eV do they all. By axis, it is first reached at 3.45 eV across c and 2.48 eV along c. In between, the strongest absorption falls back to 0.53 per μm, at 3.37 eV.", "Up to 9 eV, the mean ε₂, smoothed, has 5 peaks, of which the lowest in energy and the most prominent are 2.5 at 3.8 eV, 2.7 at 4.2 eV, 3.5 at 5.2 eV and 4.1 at 7.0 eV.", "The mean index rises by 0.0793 from 656 to 486 nm, for an Abbe number of 14.9, which doesn't count, since the crystal absorbs at or near those wavelengths.", "Sunlight (AM1.5G) offers 8.9 mA/cm² above the band gap of 2.31 eV, of which a film 500 nm thick on a mirror, with no reflection at its front, absorbs 3.6. With only the radiative loss of a perfect absorber with that gap, a film's efficiency would be 6.6%. That is as uncertain as the absorption near the edge.", "The shift exceeds the gap that it corrects, so the strength of the absorption near the edge is uncertain.", "A weaker band lies below the main absorption, and the onset at 1 per μm may be either's."], "on_the_method": {"known_error": "In our test on pyrite, in which so large a shift was set by d levels, this method put the edge of absorption over 1 eV too high."}}, "run_times": {"this_property": ["HSE06 single point with band energies (11 atoms, 169 k-points, bands at 2 k-points): 35 s on 16 vCPUs (AMD EPYC).", "r²SCAN single point with independent-particle optics, 2 runs (11 atoms, 242 k-points): 28 s (1 k-point for the optics, 20 empty bands) and 6.6 min (35 empty bands) on 4 vCPUs (AMD EPYC).", "Together these used 38 vCPU-minutes."]}}